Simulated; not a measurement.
{"formula": "Ca2Ta2O7", "space_group": "C2", "property": "relaxed structure and ground state", "method": {"name": "RPBE", "program": "dft", "in_general": "The crystal is relaxed with density functional theory in a plane-wave PAW code, using RPBE, a GGA functional, with spin. DFT starts from a learned potential's guess (PET-MAD or PET-OMat) where that lies near the starting structure, and from the starting structure too where the guess goes far. A few collinear magnetic orders are tried wherever a moment survives, and the relaxation keeps the starting symmetry unless such an order lowers it. All this is at 0 K, for perfectly ordered crystals, without zero-point energy, spin–orbit coupling, a Hubbard U or long-range dispersion forces."}, "values": {"volume_Å3_per_atom": 13.61, "density_g_per_cm3": 6.14, "formation_energy_eV_per_atom": -2.873, "band_gap_eV": 3.33, "least_direct_gap_eV": 3.38, "magnetic_order": "none"}, "structure": {"cell": {"a": 12.936, "b": 7.515, "c": 43.35, "beta": 95.69}, "sites": [["Ca", "2a", 0, -0.007, 0], ["Ca", "2b", 0, 0, 0.5], ["Ca", "4c", 0.0312, 0.2998, 0.3573], ["Ca", "4c", 0.0697, 0.7898, 0.9274], ["Ca", "4c", 0.0746, 0.0397, 0.7149], ["Ca", "4c", 0.0847, 0.7514, 0.5746], ["Ca", "4c", 0.0976, 0.258, 0.5697], ["Ca", "4c", 0.1297, 0.5505, 0.854], ["Ca", "4c", 0.1178, 0.2742, 0.1386], ["Ca", "4c", 0.1346, 0.7656, 0.1371], ["Ca", "4c", 0.1624, 0.491, 0.4317], ["Ca", "4c", 0.1704, 0.766, 0.286], ["Ca", "4c", 0.1818, 0.2656, 0.7878], ["Ca", "4c", 0.1946, 0.2609, 0.2928], ["Ca", "4c", 0.2492, 0.2347, 0.0017], ["Ta", "2a", 0, 0.5359, 0], ["Ta", "2b", 0, 0.5072, 0.5], ["Ta", "4c", 0.0383, 0.7773, 0.3548], ["Ta", "4c", 0.0617, 0.2623, 0.931], ["Ta", "4c", 0.06, 0.5287, 0.2103], ["Ta", "4c", 0.0659, 0.0294, 0.219], ["Ta", "4c", 0.0705, 0.5006, 0.7162], ["Ta", "4c", 0.1155, 0.0187, 0.8556], ["Ta", "4c", 0.1329, 0.0288, 0.428], ["Ta", "4c", 0.187, 0.7791, 0.7838], ["Ta", "4c", 0.1879, 0.0095, 0.0701], ["Ta", "4c", 0.1897, 0.5095, 0.0718], ["Ta", "4c", 0.212, 0.0218, 0.6421], ["Ta", "4c", 0.2102, 0.5228, 0.6411], ["Ta", "4c", 0.2479, 0.763, 0.4979], ["O", "4c", 0.0038, 0.7103, 0.3115], ["O", "4c", 0.0042, 0.5106, 0.4536], ["O", "4c", 0.0081, 0.0061, 0.4494], ["O", "4c", 0.0128, 0.3148, 0.3054], ["O", "4c", 0.0135, 0.0312, 0.171], ["O", "4c", 0.0207, 0.2805, 0.2163], ["O", "4c", 0.0358, 0.0557, 0.062], ["O", "4c", 0.0416, 0.5577, 0.2581], ["O", "4c", 0.0557, 0.4157, 0.0845], ["O", "4c", 0.0562, 0.1769, 0.8861], ["O", "4c", 0.059, 0.8006, 0.8758], ["O", "4c", 0.0618, 0.974, 0.6491], ["O", "4c", 0.0614, 0.3192, 0.9752], ["O", "4c", 0.0611, 0.5175, 0.1657], ["O", "4c", 0.0655, 0.7175, 0.9775], ["O", "4c", 0.065, 0.6033, 0.6289], ["O", "4c", 0.0705, 0.2352, 0.4071], ["O", "4c", 0.0722, 0.835, 0.4006], ["O", "4c", 0.0823, 0.9749, 0.7739], ["O", "4c", 0.092, 0.5819, 0.7962], ["O", "4c", 0.0983, 0.0296, 0.2637], ["O", "4c", 0.1028, 0.307, 0.5082], ["O", "4c", 0.103, 0.708, 0.505], ["O", "4c", 0.1137, 0.7801, 0.2132], ["O", "4c", 0.1345, 0.515, 0.0267], ["O", "4c", 0.1408, 0.7542, 0.0789], ["O", "4c", 0.1403, 0.576, 0.362], ["O", "4c", 0.1483, 0.9358, 0.3428], ["O", "4c", 0.1597, 0.449, 0.923], ["O", "4c", 0.1599, 0.2731, 0.6355], ["O", "4c", 0.1565, 0.3171, 0.7364], ["O", "4c", 0.1613, 0.7136, 0.7391], ["O", "4c", 0.1749, 0.0821, 0.9421], ["O", "4c", 0.1807, 0.5228, 0.6857], ["O", "4c", 0.184, 0.9738, 0.0242], ["O", "4c", 0.1863, 0.2338, 0.8396], ["O", "4c", 0.1872, 0.9884, 0.5963], ["O", "4c", 0.1908, 0.8415, 0.8295], ["O", "4c", 0.1947, 0.0405, 0.1166], ["O", "4c", 0.2027, 0.1013, 0.2071], ["O", "4c", 0.2084, 0.4618, 0.2228], ["O", "4c", 0.2097, 0.1996, 0.4572], ["O", "4c", 0.2121, 0.8156, 0.4535], ["O", "4c", 0.2275, 0.007, 0.5138], ["O", "4c", 0.2335, 0.0394, 0.6891], ["O", "4c", 0.2351, 0.2688, 0.3513], ["O", "4c", 0.2345, 0.5318, 0.5965], ["O", "4c", 0.236, 0.2567, 0.0632], ["O", "4c", 0.2428, 0.4917, 0.1154]], "relaxed_in": "RPBE", "starting_structure": "a measured one from the Crystallography Open Database", "before_relaxation": {"space_group": "C2", "cell": {"a": 12.726, "b": 7.38, "c": 42.358, "beta": 95.77}, "sites": [["Ca", "2a", 0, 0, 0], ["Ca", "2b", 0, 0.017, 0.5], ["Ca", "4c", 0.0329, 0.277, 0.3564], ["Ca", "4c", 0.0643, 0.768, 0.9269], ["Ca", "4c", 0.0737, 0.0261, 0.7142], ["Ca", "4c", 0.1011, 0.7537, 0.5693], ["Ca", "4c", 0.1043, 0.267, 0.5716], ["Ca", "4c", 0.1237, 0.515, 0.8587], ["Ca", "4c", 0.1274, 0.2707, 0.1422], ["Ca", "4c", 0.1275, 0.7757, 0.1409], ["Ca", "4c", 0.1521, 0.5176, 0.4274], ["Ca", "4c", 0.1764, 0.7809, 0.2878], ["Ca", "4c", 0.1838, 0.267, 0.7875], ["Ca", "4c", 0.1858, 0.2807, 0.2889], ["Ca", "4c", 0.2469, 0.2422, 0.0023], ["Ta", "2a", 0, 0.5389, 0], ["Ta", "2b", 0, 0.5151, 0.5], ["Ta", "4c", 0.0361, 0.7717, 0.3559], ["Ta", "4c", 0.0606, 0.2609, 0.9306], ["Ta", "4c", 0.0618, 0.5286, 0.2112], ["Ta", "4c", 0.0659, 0.0284, 0.2184], ["Ta", "4c", 0.0715, 0.5022, 0.7159], ["Ta", "4c", 0.1174, 0.017, 0.8559], ["Ta", "4c", 0.1305, 0.0341, 0.4284], ["Ta", "4c", 0.186, 0.776, 0.7839], ["Ta", "4c", 0.1892, 0.0075, 0.0707], ["Ta", "4c", 0.1894, 0.508, 0.0717], ["Ta", "4c", 0.2112, 0.021, 0.642], ["Ta", "4c", 0.2126, 0.523, 0.641], ["Ta", "4c", 0.2482, 0.7679, 0.4982], ["O", "4c", 0.0022, 0.713, 0.3122], ["O", "4c", 0.003, 0.517, 0.4538], ["O", "4c", 0.0062, 0.009, 0.4492], ["O", "4c", 0.0145, 0.316, 0.3046], ["O", "4c", 0.0176, 0.024, 0.1706], ["O", "4c", 0.0185, 0.282, 0.2163], ["O", "4c", 0.0361, 0.057, 0.0629], ["O", "4c", 0.044, 0.562, 0.2583], ["O", "4c", 0.0546, 0.426, 0.0843], ["O", "4c", 0.0563, 0.188, 0.8849], ["O", "4c", 0.0585, 0.8, 0.875], ["O", "4c", 0.0595, 0.983, 0.6489], ["O", "4c", 0.0603, 0.323, 0.9753], ["O", "4c", 0.0627, 0.512, 0.1662], ["O", "4c", 0.0661, 0.723, 0.9772], ["O", "4c", 0.0674, 0.603, 0.628], ["O", "4c", 0.0701, 0.24, 0.4066], ["O", "4c", 0.0728, 0.836, 0.402], ["O", "4c", 0.0803, 0.973, 0.7738], ["O", "4c", 0.0926, 0.579, 0.7965], ["O", "4c", 0.1, 0.034, 0.2633], ["O", "4c", 0.1004, 0.313, 0.5069], ["O", "4c", 0.1031, 0.72, 0.5064], ["O", "4c", 0.1182, 0.781, 0.2124], ["O", "4c", 0.1364, 0.515, 0.0267], ["O", "4c", 0.1399, 0.759, 0.0788], ["O", "4c", 0.1408, 0.573, 0.3629], ["O", "4c", 0.1449, 0.937, 0.3429], ["O", "4c", 0.1563, 0.454, 0.9223], ["O", "4c", 0.1603, 0.274, 0.6346], ["O", "4c", 0.16, 0.322, 0.7363], ["O", "4c", 0.1611, 0.717, 0.7388], ["O", "4c", 0.1745, 0.091, 0.9425], ["O", "4c", 0.1815, 0.52, 0.6857], ["O", "4c", 0.1834, 0.974, 0.0248], ["O", "4c", 0.1865, 0.233, 0.8399], ["O", "4c", 0.1889, 0.991, 0.596], ["O", "4c", 0.1946, 0.851, 0.8291], ["O", "4c", 0.1969, 0.041, 0.1171], ["O", "4c", 0.2046, 0.101, 0.2053], ["O", "4c", 0.208, 0.458, 0.2259], ["O", "4c", 0.2142, 0.209, 0.4563], ["O", "4c", 0.2135, 0.819, 0.4537], ["O", "4c", 0.2274, 0.013, 0.5136], ["O", "4c", 0.2336, 0.042, 0.6888], ["O", "4c", 0.2345, 0.271, 0.3513], ["O", "4c", 0.2348, 0.532, 0.5962], ["O", "4c", 0.2377, 0.262, 0.0633], ["O", "4c", 0.2466, 0.492, 0.1156]]}}, "measured": ["The calculation began from the structure of COD 1526160 (Grey et al., Journal of Solid State Chemistry, 2001)."], "notes_on_the_results": {"notes": ["Relaxed Ca₂Ta₂O₇: space group C2, 154 atoms in the primitive cell, 13.61 Å³ per atom, 6.14 g/cm³", "Neighbours: Ca1, Ca5 and Ca7 have 8 O at 2.43 to 2.89 Å [distorted CaO₈ cube]. Ca2 and Ca13 have 8 O (2 at 2.21 to 2.25 and 6 at 2.57 to 2.94 Å, the nearest two 172 to 178° apart) [distorted CaO₈ hexagonal bipyramid]. Ca3 and Ca4 have 7 O at 2.22 to 2.83 Å [1 more O at 3.22 to 3.26 Å]. Ca6 and Ca11 have 8 O (6 at 2.34 to 2.67 and 2 at 3.07 to 3.14 Å) [more O from 3.68 Å]. Ca8 and Ca14 have 7 O (6 at 2.33 to 2.59 and 1 at 3.07 to 3.25 Å) [more O from 3.31 Å]. Ca9 has 7 O at 2.27 to 2.76 Å. Ca10 and Ca12 have 7 O at 2.31 to 3.01 Å [more O from 3.17 Å]. Ca15 has 8 O at 2.33 to 2.90 Å. Ta1, Ta2, Ta5, Ta6, Ta8, Ta9, Ta10, Ta11 and Ta13 have 6 O at 1.92 to 2.15 Å [TaO₆ octahedron, uneven bonds, angles 81 to 101°]. Ta3, Ta4, Ta12, Ta14 and Ta15 have 6 O at 1.94 to 2.05 Å [TaO₆ octahedron, angles 83 to 97°]. Ta7 has 6 O at 1.93 to 2.17 Å [TaO₆ octahedron, uneven bonds, angles 81 to 109°]. O1, O18, O23, O27, O30, O32, O34 and O42 have 2 Ta at 1.95 to 2.17 Å (131 to 146° apart) and 2 Ca (1 at 2.45 to 2.57 and 1 at 2.85 to 3.14 Å). O2, O3, O4, O11, O14, O15, O17, O21, O31, O35, O36, O37, O39 and O45 have 1 Ta at 1.92 to 2.03 Å and 3 Ca at 2.21 to 2.58 Å. O5, O7, O12, O13, O16, O22, O25, O26, O33, O38, O43, O44, O47, O48 and O49 have 2 Ta at 1.94 to 2.15 Å (134 to 140° apart) and 2 Ca at 2.49 to 3.01 Å. O6, O9, O10, O24 and O41 have 2 Ta at 1.96 to 2.04 Å (141 to 147° apart) and 1 Ca at 2.51 to 2.75 Å. O8 has 2 Ta at 1.96 and 2.12 Å (134° apart) and 2 Ca at 2.51 and 3.25 Å. O19, O20 and O46 have 2 Ta at 2.00 to 2.03 Å (136 to 138° apart) and 2 Ca at 2.52 to 2.69 Å. O28 and O40 have 2 Ta at 1.96 to 2.00 Å (140 to 142° apart) and 1 Ca at 2.82 to 2.93 Å. O29 has 2 Ta at 1.94 and 2.02 Å (141° apart) and 2 Ca at 2.83 and 3.07 Å. The shortest Ca–Ta distance is 3.43 Å, Ca–Ca 3.66 Å and Ta–Ta 3.72 Å.", "DFT ends in this structure from the starting structure. From a learned potential's guess it ends with 6 of the 154 atoms over 0.15 Å from their places here, by up to 0.53 Å for Ca. That is 29 meV higher for all 154 atoms together.", "Formation energy: −2.873 eV per atom, from fcc Ca (space group Fm-3m), bcc Ta (space group Im-3m) and O₂ molecules.", "Magnetism: no moments survive from a start with parallel spins.", "Band gap (RPBE): 3.33 eV, indirect, from the zone-boundary point k = (1, 0, 0) to Γ. The least direct gap is 3.38 eV, at Γ. Here k is in the reciprocal axes of the conventional cell."]}, "run_times": {"this_calculation": ["The learned potential PET-MAD, first guess at the structure, which DFT may not use (154 atoms): 81 s on 4 vCPUs (Intel Xeon).", "RPBE single point, 4 runs (154 atoms): from 2.1 min to 5.7 min (both of those: 25 k-points) on 16 vCPUs, summing to 12 min.", "RPBE relaxation, 3 runs (154 atoms, 9 k-points): from 3.2 min (11 steps) to 4.0 min (8 steps) on 16 vCPUs, summing to 11 min.", "RPBE single point with band energies, 2 runs (154 atoms, 9 k-points): 3.2 min (bands at 24 k-points) and 11 min (bands at 20 k-points) on 16 vCPUs.", "Together these used 10 vCPU-hours."]}}